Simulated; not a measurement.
{"formula": "CuGeO3", "space_group": "Pmma", "property": "relaxed structure and ground state", "method": {"name": "r²SCAN+D3", "program": "dft", "in_general": "The crystal is relaxed with density functional theory in a plane-wave PAW code, using r²SCAN+D3, with spin. That is r²SCAN, a meta-GGA functional, with the D3(BJ) correction for dispersion forces. DFT starts from a learned potential's guess (PET-MAD or PET-OMat) where that lies near the starting structure, and from the starting structure too where the guess goes far. A few collinear magnetic orders are tried wherever a moment survives, and the relaxation keeps the starting symmetry unless such an order lowers it. All this is at 0 K, for perfectly ordered crystals, without zero-point energy, spin–orbit coupling or a Hubbard U. D3 adds an attraction between pairs of atoms, whose strength goes by their elements and their numbers of neighbours. It is used with Becke–Johnson damping and without its three-body term. D4 has one, but its pair terms differ too, since they depend on charges and have other fitted numbers. In the binding between layers, chains or molecules, that difference outweighed the triples in about half of 38 crystals that we compared. For some elements the pairs' strength can change abruptly with the number of neighbours, which put steps of up to 75 meV per atom in the energies of their measured crystals as we scaled the cells. Such steps turned up with Cr, Mn, Fe, Co, Ni, Ge, Mo, Tc, Ru, Pd, In, Sn, W, Re, Tl and Pb, though seldom with some of them."}, "notes": ["The dispersion term of r²SCAN+D3 can change abruptly with an atom's number of neighbours. As we scaled measured crystals' cells, this put steps of up to 5 meV per atom in the energies of some with Ge. We didn't check this crystal or its elements' references for such a step. One could make its cell and energy wrong."], "values": {"volume_Å3_per_atom": 11.78, "density_g_per_cm3": 5.19, "formation_energy_eV_per_atom": -1.367, "band_gap_eV": 1.68, "least_direct_gap_eV": 1.97, "magnetic_order": "antiferromagnetic", "net_spin_moment_μB_per_formula_unit": 0.0, "largest_atomic_spin_moment_μB": 0.69}, "structure": {"cell": {"a": 8.298, "b": 2.945, "c": 4.82}, "sites": [["Cu", "2a", 0, 0, 0], ["Ge", "2f", 0.25, 0.5, 0.4307], ["O", "2e", 0.25, 0, 0.6371], ["O", "4j", 0.0788, 0.5, 0.2202]], "relaxed_in": "r²SCAN+D3", "starting_structure": "a measured one from the Crystallography Open Database", "before_relaxation": {"space_group": "Pmma", "cell": {"a": 8.47, "b": 2.941, "c": 4.81}, "sites": [["Cu", "2a", 0, 0, 0], ["Ge", "2f", 0.25, 0.5, 0.4257], ["O", "2e", 0.25, 0, 0.63], ["O", "4j", 0.0838, 0.5, 0.2187]]}}, "measured": ["Measured at an unlisted temperature: a = 8.470 Å, b = 2.941 Å and c = 4.810 Å (Monatshefte für Chemie 98, 1352, 1967; COD 1539510). The relaxed volume is 1.7% smaller. In the measured cell, the relaxed fractional coordinates put every atom within 0.05 Å of its measured place."], "notes_on_the_results": {"notes": ["Relaxed CuGeO₃: space group Pmma, 10 atoms in the primitive cell, 11.78 Å³ per atom, 5.19 g/cm³", "Neighbours: Cu has 6 O (4 at 1.93 and 2 at 2.71 Å) [CuO₄ square, angles 81 to 99°]. Ge has 4 O (2 at 1.75 and 2 at 1.78 Å) [GeO₄ tetrahedron]. O1 has 2 Ge at 1.78 Å (112° apart) and 2 Cu at 2.71 Å. O2 has 1 Ge at 1.75 Å and 2 Cu at 1.93 Å. The shortest Cu–Cu distance is 2.95 Å, Ge–Ge 2.95 Å and Cu–Ge 3.28 Å.", "The strongest bonds, judged by their lengths, form layers, and the shortest contact between those is Cu–O at 2.71 Å. The longer bonds between the layers would make it count as three-dimensional if all were about 0.1 Å shorter, so calling it layered says little about how firmly the layers hold.", "Formation energy: −1.367 eV per atom, from fcc Cu (space group Fm-3m), Ge (space group Fd-3m) and O₂ molecules.", "Magnetism: antiferromagnetic, with no net moment. Spins are opposed in all of the Cu–Cu pairs at 2.95 Å and in all at 4.15 Å. The spins form alternating (210) layers, 2.4 Å apart. The moments within atomic spheres, whose radii are about 0.4 of each atom's shortest bond and so grow with it, are Cu ±0.69 μB.", "This is the lowest state found from 14 collinear starts. On the structure relaxed from parallel spins, rougher runs with fewer k-points give the states these energies in meV per Cu, by the share of Cu–Cu pairs that are opposed: this order (all at 2.94 Å, all at 4.12 Å and none at 4.84 Å), −23; all at 2.94 Å, all at 4.12 Å and all at 4.84 Å, −22; all at 2.94 Å, half at 4.12 Å and all at 4.84 Å, −22; all at 2.94 Å, half at 4.12 Å and none at 4.84 Å, −21; parallel, 0. With each relaxed and with the full k-points, this state lies 25 meV per Cu below parallel spins. The list leaves out further states, from −21 up.", "Band gap (r²SCAN+D3): 1.68 eV, indirect. The least direct gap is 1.97 eV. That is in the zone of the magnetic cell, which is twice as large as the crystal's primitive cell and folds its bands."]}, "run_times": {"this_calculation": ["r²SCAN+D3 single point, 17 runs: from 4 s (10 atoms, 60 k-points, light settings) to 77 s (40 atoms, 16 k-points, spin-polarised, light settings) on 4 vCPUs, summing to 5.6 min.", "r²SCAN+D3 relaxation, 4 runs (spin-polarised): from 16 s (10 atoms, 324 k-points, 2 steps) to 1.8 min (20 atoms, 54 k-points, 10 steps) on 16 vCPUs, summing to 3.2 min.", "r²SCAN+D3 single point with band energies, 3 runs (20 atoms, 180 k-points, spin-polarised): from 26 s (bands at 6 k-points) to 53 s (bands at 28 k-points) on 16 vCPUs, summing to 1.9 min.", "s-dftd3, D3 dispersion energies at several volumes (10 atoms): 2 s on 4 vCPUs (AMD EPYC).", "Together these used 1.7 vCPU-hours."]}}